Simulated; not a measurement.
{"formula": "Sr2CuRuO6", "space_group": "I4/m", "property": "relaxed structure and formation energy", "method": {"name": "r²SCAN+U (U = 3 eV on Cu)", "program": "dft", "known_error": "On oxides, oxysalts and halides of mono- and divalent Cu in our tests, each left out of the fit of its elements' energies, it missed measured formation enthalpies by 0.02 eV per atom on average. Its competing phases and elements may have used any of our builds. Put on one zero, their energies agreed within 0.13 meV per atom in nine of ten, but about one magnetic run in fifty ended in another state."}, "notes": ["A learned potential took the relaxation's first steps, and DFT finished it. No distortion of lower symmetry was looked for, except any that an order of spins or orbitals brings, so the crystal may be unstable against one.", "The hull is built from a list of measured and predicted phases of these elements, in the same method. Most of those were relaxed by a learned potential and then loosely by DFT, which in a few left the potential's cell as it was.", "The energies of the metals with a U, and of O₂, F₂ and Cl₂, each have a shift that is fitted to measured formation enthalpies.", "The states at the Fermi level are averaged over about 0.1 eV.", "A label such as O1 counts that element's sites, in the structure's order.", "The formation energy is relative to fcc Sr (ferromagnetic in r²SCAN, unlike the real metal; the moments lower that metal by about 8 meV per Sr atom), Cu's fitted energy, hcp Ru and O₂'s fitted energy.", "Our list of phases has no other structure of this formula, so none was compared.", "The calculation leaves out spin–orbit coupling, which is strong on Ru, and can change or remove the moments, and with them the order and any gap.", "r²SCAN+U can choose the wrong magnetic order, or give one to a crystal that really has none.", "With a U, an order of the d orbitals can distort a crystal far more than it really does."], "caution": "Some of these results are doubtful; see the notes after them.", "values": {"formation_energy_eV_per_atom": -1.964, "energy_above_hull_meV_per_atom": 15, "band_gap_eV": 0.0, "states_at_fermi_level_per_eV_per_atom": 0.47, "unenhanced_sommerfeld_coefficient_mJ_per_K2_per_mol_of_atoms": 1.12, "density_g_per_cm3": 5.96, "volume_Å3_per_atom": 12.15, "magnetic_order": "ferrimagnetic", "kind_of_order_is_decided_in_this_method": true, "net_moment_μB_per_formula_unit": 1.0, "dimensions_of_bonding": 3, "is_polar": false, "nearest_neighbours_Å": {"Ru–O": 1.91, "Cu–O": 1.96, "Sr–O": 2.59}, "neighbours": {"Sr": "12 O (4 at 2.59, 4 at 2.68 and 4 at 3.13 Å) [distorted SrO₁₂ cuboctahedron]", "Cu": "6 O (4 at 1.96 and 2 at 2.32 Å) [CuO₆ octahedron, uneven bonds]", "Ru": "6 O (4 at 1.91 and 2 at 1.93 Å) [RuO₆ octahedron]", "O1": "1 Ru at 1.93 Å, 1 Cu at 2.32 Å (Ru–O–Cu 180°) and 4 Sr at 2.68 Å", "O2": "1 Ru at 1.91 Å, 1 Cu at 1.96 Å (Ru–O–Cu 156°) and 4 Sr (2 at 2.59 and 2 at 3.13 Å)"}, "shortest_distances_of_other_pairs_Å": {"Sr–Cu": 3.41, "Sr–Ru": 3.41, "Sr–Sr": 3.78, "Cu–Ru": 3.78}, "lowest_mixture_of_other_formulas": [{"formula": "Sr7Ru4O19", "space_group": "C2/m", "share_of_atoms": 0.5, "formation_energy_eV_per_atom": -2.201, "structure_is_by_analogy": true}, {"formula": "Sr4Ru2O9", "space_group": "P321", "share_of_atoms": 0.25, "formation_energy_eV_per_atom": -2.408, "structure_is_from": "the Materials Project"}, {"formula": "CuO", "space_group": "C2/c", "share_of_atoms": 0.133, "formation_energy_eV_per_atom": -0.813, "structure_is_from": "the Materials Project"}, {"formula": "SrCu2O4", "space_group": "I4_1/a", "share_of_atoms": 0.117, "formation_energy_eV_per_atom": -1.443, "structure_is_by_analogy": true}], "energy_above_that_mixture_meV_per_atom": 15}, "structure": {"cell": {"a": 5.344, "c": 8.506}, "sites": [["Sr", "4d", 0, 0.5, 0.25], ["Cu", "2a", 0, 0, 0], ["Ru", "2b", 0, 0, 0.5], ["O", "4e", 0, 0, 0.2728], ["O", "8h", 0.1992, 0.3076, 0]], "relaxed_in": "r²SCAN+U (U = 3 eV on Cu)", "before_relaxation": {"source": "a calculated one from the Open Quantum Materials Database", "space_group": "R-3", "cell": {"a": 5.592, "c": 13.442}, "sites": [["Sr", "6c", 0, 0, 0.2498], ["Cu", "3a", 0, 0, 0], ["Ru", "3b", 0, 0, 0.5], ["O", "18f", 0.0065, 0.4583, 0.249]]}}, "notes_on_the_results": {"notes": ["The crystal's relaxation began in space group R-3 with 10 atoms in the primitive cell, and didn't keep that symmetry, though it ended within 0.03 Å of some that it had lacked.", "Through its 12 O, Sr shares faces with 6 Sr, 4 Cu and 4 Ru, and corners with 12 Sr. Through its 6 O, Cu shares faces with 8 Sr, and corners with 6 Ru. Through its 6 O, Ru shares faces with 8 Sr, and corners with 6 Cu.", "The Cu and Ru ions lie on a symmetry axis and, by a rough count from the net moment, may have their d level partly filled, and no run started from a Jahn–Teller distortion that alternates from ion to ion. So r²SCAN+U could have missed a gap that needs such a distortion, or an order of the orbitals or charges.", "Occupations of the d shells' natural orbitals, out of 1 for each spin, with U = 3 eV on Cu: Cu, majority 0.99 × 3, 0.98 × 2 and minority 1.00 × 2, 0.99, 0.97, 0.35.", "The electrons with a U may settle in several states, and this is the lowest that a search found in this cell. The orbitals with a U have less symmetry than the starting structure, and the atoms were free to follow.", "The crystal comes out as a metal with its U, which suits insulators: a U favours moments, and an order of charges or orbitals that would open a gap can be missed."]}, "run_times": {"relaxation_and_ground_state": ["The learned potential PET-MAD, first guess at the structure, which DFT may not use (10 atoms): 10 s on 4 vCPUs (Intel Xeon).", "r²SCAN+U single point, 2 runs (10 atoms, 80 k-points, spin-polarised): 17 to 24 s each on 4 vCPUs (AMD EPYC).", "r²SCAN+U search for the lowest filling of the orbitals, 3 runs (10 atoms, 3×3×3 k-mesh, spin-polarised, light settings): 15 to 30 s each on 4 vCPUs (AMD EPYC), summing to 67 s.", "r²SCAN+U single point, 14 runs (10 atoms): from 12 s (4×4×4 k-mesh, spin-polarised, light settings) to 44 s (6×6×6 k-mesh, spin-polarised, light settings) on 4 vCPUs (AMD EPYC), summing to 5.6 min.", "r²SCAN+U single point, 11 runs (spin-polarised): from 13 s (10 atoms, 6×6×6 k-mesh, light settings) to 36 s (10 atoms, 9×9×9 k-mesh) on 16 vCPUs (AMD EPYC), summing to 3.5 min.", "r²SCAN+U relaxation, 6 runs (10 atoms, spin-polarised): from 21 s (7×7×7 k-mesh, 2 steps) to 72 s (9×9×9 k-mesh, 5 steps) on 16 vCPUs (AMD EPYC), summing to 4.8 min.", "r²SCAN+U single point with band energies, 2 runs (10 atoms, 9×9×9 k-mesh, spin-polarised): 16 s (bands at 10 k-points) and 20 s (bands at 242 k-points) on 16 vCPUs (AMD EPYC).", "Together these used 2.9 vCPU-hours."]}}